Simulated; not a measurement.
{"formula": "CuAl2Si2O7F2", "space_group": "Pnma", "property": "vacancy", "of": {"defect": "Cu vacancy", "charge": 0}, "method": {"name": "r²SCAN supercell, relaxed in a fixed cell", "program": "dft", "known_error": "In 25 pure metals the vacancy's energy was 0.3 eV from the measured one on average and up to 1.1 eV off, and five vacancies other than O's in compounds with a gap were 0.2 to 1.1 eV too low; no alloy or metallic compound was checked, and of magnetic compounds only two oxides, whose O vacancies were 0.3 and 0.9 eV too high."}, "notes": ["It is in an antiferromagnetic supercell of 112 atoms that repeats every 9.5 Å.", "In the compound the chemical potential of Cu is at most its element's, and wherever it is lower, the vacancy costs less by as much.", "Only the neutral defect was calculated, though in a crystal with a gap a charged one may cost less.", "The remaining notes are on the crystal's structure and ground state.", "r²SCAN can choose the wrong magnetic order, or give one to a crystal that really has none."], "caution": "Some of these results are doubtful; see the notes after them.", "values": {"formation_energy_with_its_atom_put_in_its_element_eV": 4.88, "the_same_with_no_atom_moved_eV": 5.68, "element_as": "fcc Cu (space group Fm-3m)", "change_of_net_moment_muB": 1.1}, "structure": {"cell": {"a": 8.866, "b": 14.056, "c": 4.757}, "sites": [["Cu", "4c", 0.1449, 0.25, 0.1381], ["Al", "8d", 0.1312, 0.0498, 0.0957], ["Si", "8d", 0.0616, 0.6464, 0.4044], ["O", "4c", 0.4753, 0.25, 0.7564], ["O", "8d", 0.0134, 0.5582, 0.2001], ["O", "8d", 0.0343, 0.1438, 0.3043], ["O", "8d", 0.2425, 0.6464, 0.4666], ["F", "8d", 0.2463, 0.5316, 0.8952]], "relaxed_in": "r²SCAN", "starting_structure": "a calculated one from the Materials Project"}, "ground_state": {"method": "r²SCAN", "program": "dft", "energy_above_hull_meV_per_atom": 7, "magnetic_order": "antiferromagnetic"}, "notes_on_the_results": {"notes": ["Relaxing moves the nearest atoms: 4 O by 0.11 Å outwards on average.", "The crystal's gap in r²SCAN is 2.14 eV, and the vacancy leaves 4.0 empty states about 0.3 eV above the valence band. Further empty levels lie down to about 0.2 eV under the conduction band.", "Many real oxides, nitrides and halides trap a hole on one or two anions beside a cation's vacancy, and a functional without exact exchange tends to spread it. So such a vacancy's empty levels may lie much deeper in the gap, and nothing here shows that it is a shallow acceptor.", "A learned potential (PET-OMat) gave DFT its first guess, and found no other low minimum by pushing the atoms around this vacancy. Four further starting structures for DFT had a new bond between two of the vacancy's anions. Those gave no clearly lower form.", "The remaining notes are on the crystal's structure and ground state.", "Without a U, the gap in r²SCAN of a compound with moments on an open d shell can be several times too narrow."]}, "run_times": {"this_property": ["The learned potential PET-OMat, relaxations of a supercell with a vacancy (111 atoms, 1 defect position): 92 s on 16 vCPUs (AMD EPYC).", "r²SCAN relaxation in a fixed cell, 6 runs (8 k-points, spin-polarised): from 61 s (112 atoms, 5 steps) to 5.8 min (111 atoms, 15 steps) on 16 vCPUs (AMD EPYC), summing to 21 min.", "r²SCAN single point, 9 runs (spin-polarised): from 19 s (56 atoms, 16 k-points) to 2.0 min (111 atoms, 18 k-points) on 16 vCPUs (AMD EPYC), summing to 9.6 min.", "Together these used 8.5 vCPU-hours.", "Its runs, timed or not, include those on the perfect crystal, but not any shared ones behind its element's energy."]}}